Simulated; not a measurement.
{"formula": "Ga2TeS2", "space_group": "Cc", "property": "point defect", "of": {"defect": "Mg on Ga's site", "site": ["Ga", "4a", 0.1481, 0.4065, 0.4809]}, "method": {"name": "DD-RSH-CAM supercell at one k-point, with the atoms held where r²SCAN+rVV10 left them after a search in PBEsol, and corrected for its size", "program": "VASP 6.6.1, with our DFT code for the band gap and the permittivities, and pydefect 0.10.1 for the correction", "known_error": "Four deep acceptors' levels were 0.4 to 1.2 eV deeper than measured."}, "notes": ["Charges from +1 to −1 were calculated, in a supercell of 50 atoms whose images lie 10.5 Å apart. There, at one mean-value k-point, away from Γ, VASP relaxed twelve defect structures with PBEsol, and then, with r²SCAN+rVV10, the best at each charge that the defect held. A relaxation stops, often at its first step in the second functional, once it is predicted to gain under 4 meV more in the first or 8 meV in the second, and that gain is counted. One that runs out of steps may have up to 50 meV left. The size correction (after Kumagai and Oba) uses a static permittivity of 9.4 to 14.1 by axis. Of two sites it is on the one that is lowest at a charge of −1, by 0.22 eV in PBEsol. Its other charges were started only there, and on another site its levels may differ.", "VASP then ran DD-RSH-CAM on four of the defect's structures and on the perfect cell, with the atoms held. Those are the states that were stable in r²SCAN or might become so, and the hybrid hasn't tested any other charge. The valence-band top is the perfect cell's highest level, moved by r²SCAN's step from its k-point to the true top, and the gap of 2.9 eV is DD-RSH-CAM's by our DFT code. These values leave out spin–orbit coupling, which narrows the ground state's gap by 0.11 eV. DD-RSH-CAM's share of exact exchange falls from 100% at short range to 15% at long range, which is the inverse of the crystal's electronic permittivity, and is half way between at 0.4 Å.", "This Mg has no valence electron left to give once the defect's charge is −1, so at +1 the further holes are on the host's atoms. Only the nearest neighbours are listed, so longer bonds may be left out.", "The remaining notes are on the crystal's structure and ground state.", "The gap in r²SCAN+rVV10 is typically 20 to 30% too narrow, by our tests.", "With spin–orbit coupling a gap in r²SCAN+rVV10 is usually too narrow, so it needn't be nearer the real one than the gap without."], "caution": "Some of these results are doubtful; see the notes after them.", "values": {"host_band_gap_eV": 2.9, "stable_charges": [1, 0, -1], "further_charges_may_be_stable": true, "transition_levels": [{"charges": "+1/0", "above_valence_band_eV": 0.22, "below_conduction_band_eV": 2.68}, {"charges": "0/-1", "above_valence_band_eV": 0.54, "below_conduction_band_eV": 2.36}]}, "structure": {"cell": {"a": 11.956, "b": 6.483, "c": 7.385, "beta": 119.77}, "sites": [["Ga", "4a", 0, 0.0707, 0], ["Ga", "4a", 0.1481, 0.4065, 0.4809], ["Te", "4a", 0.3529, 0.3598, 0.0979], ["S", "4a", 0.0313, 0.4126, 0.1149], ["S", "4a", 0.1877, 0.0886, 0.6061]], "relaxed_in": "r²SCAN+rVV10", "starting_structure": "a calculated one from the Open Quantum Materials Database"}, "ground_state": {"method": "r²SCAN+rVV10", "program": "our DFT code", "energy_above_hull_meV_per_atom": 58, "magnetic_order": "none"}, "notes_on_the_results": {"notes": ["As the Fermi level rises through the gap, the defect's charge goes from +1 to 0, then −1. (+1/0) lies 0.22 eV above the valence-band top and 2.68 eV below the conduction-band bottom. (0/−1) lies 0.54 eV above the valence-band top and 2.36 eV below the conduction-band bottom.", "Counting from the valence-band top, the study from r²SCAN+rVV10's energies, in HSE06's gap of 2.5 eV, has (0/−1) at 0.52 eV. That puts (0/−1) 2.01 eV below HSE06's conduction-band bottom. That study's energy at a charge of 0 isn't plain r²SCAN's, whose self-interaction tends to spread a carrier. The trapped hole's energy is taken from its orbital, as calculated in the same structure without that carrier.", "At a charge of −1, it has 3 S at 2.33 to 2.49 Å and 1 Te at 2.80 Å, where Ga had 3 S at 2.21 to 2.38 Å and 1 Te at 2.63 Å. At a charge of 0, with one unpaired electron and 54% of the atoms' spin on one S, it has 3 S at 2.44 to 2.48 Å and 1 Te at 2.78 Å, where Ga had 3 S at 2.21 to 2.38 Å and 1 Te at 2.63 Å. At a charge of +1, it has 3 S at 2.38 to 2.49 Å and 1 Te at 2.70 Å, where Ga had 3 S at 2.21 to 2.38 Å and 1 Te at 2.63 Å, and lies 0.7 Å off the site, and one S atom has moved 1.1 Å off its site, and two S have formed a bond of 2.09 Å.", "With self-interaction taken out, the study in r²SCAN traps a hole 0.52 eV from the valence-band top, at a charge of 0. Methods can differ by half an eV or more on such a carrier, even on one structure.", "At a charge of −1 at least one starting structure didn't settle, or rearranged the whole cell, and is left out.", "No starting structure put a second hole into the first one's distortion, so a state with two may lie lower than any here, which would deepen its level or add one.", "The remaining notes are on the crystal's structure and ground state.", "The crystal lies 58 meV per atom above another structure of this formula, one from the Materials Project in space group I4_1md."]}, "run_times": {"this_property": ["Our DFT code, r²SCAN DFPT permittivity and Born charges with their ground state (10 atoms, 60 k-points, further k-points of its own for the field's response): 39 s on 16 vCPUs (Intel Xeon).", "Our DFT code, RPA@r²SCAN dielectric matrix at one q-point with its ground state (10 atoms, 4 k-points, 1,036 empty bands, 150 eV screening cutoff): 31 s on 16 vCPUs (Intel Xeon).", "Our DFT code, DD-RSH-CAM single point (10 atoms, 36 k-points): 64 s on 16 vCPUs (Intel Xeon).", "Our DFT code, DD-RSH-CAM's screened stand-in single point with band energies (10 atoms, 36 k-points, bands at 1 k-point): 43 s on 16 vCPUs (AMD EPYC).", "Our DFT code, r²SCAN single point, 2 runs (10 atoms): 8 s (36 k-points) and 23 s (180 k-points) on 4 vCPUs (AMD EPYC).", "Our DFT code, r²SCAN single point with band energies (10 atoms, 36 k-points, bands at 90 k-points): 10 s on 16 vCPUs (AMD EPYC).", "Our DFT code, r²SCAN single point with band energies, 3 runs (10 atoms): from 8 s (36 k-points, bands at 5 k-points) to 23 s (100 k-points, bands at 4 k-points) on 4 vCPUs, summing to 42 s.", "Our DFT code, HSE06 single point with band energies (10 atoms, 36 k-points, bands at 1 k-point): 84 s on 16 vCPUs (Intel Xeon).", "Our DFT code, r²SCAN DFPT Γ-point phonons, permittivity and Born charges with their ground state (10 atoms, 60 k-points, further k-points of its own for the field's response): 44 s on 16 vCPUs (AMD EPYC).", "pydefect, finite-size charge corrections, 17 runs: 2 to 4 s each on 4 vCPUs, summing to 44 s.", "Its runs, timed or not, include those on the perfect crystal, and the semilocal search for the defect's structures."]}}